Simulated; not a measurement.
{"formula": "InCrSbF6", "space_group": "P1", "property": "magnetic ordering temperature, exchange couplings and magnons", "method": {"name": "r²SCAN+U+rVV10 (U = 1 eV on Cr) fit to collinear orders' energies, with a classical Monte Carlo", "program": "The DFT code and UppASD 6.0.2", "known_error": "On oxides and fluorides with a U it was mostly too low, and came within a quarter of the measured ordering temperature for 7 of 9 in our first test but only 1 of 11 in a second, where it gave 0.1 to 2 times the measured one, and it was far too high for a ferromagnetic iodide."}, "notes": ["These values belong to the calculated collinear order, which may well not be the real one, and another order would have others.", "The couplings are from the energies of collinear orders, with the relaxed crystal held. 28 runs were made, in cells of up to 36 atoms. The k-meshes have 18 to 36 points.", "The model leaves out anisotropy, which can hold a collinear order against a small gain.", "The Curie–Weiss temperature is much rougher than an ordering temperature, and can have the wrong sign where couplings compete.", "A coupling's neighbours are the number of such pairs that an atom of its first site has, on average.", "With the same couplings, quantum spins S would have mean-field and Curie–Weiss temperatures (S + 1)/S times as large as these classical ones.", "With a U the couplings and magnons may still be too strong. Classical spins order too low, which can hide that in the temperature.", "The values leave out spin–orbit coupling.", "The remaining notes are on the crystal's structure and ground state.", "In our tests on five chlorides and bromides, the gap in r²SCAN with a U was up to 1.5 eV too narrow. We have tested no fluoride, whose gap may be several eV too narrow.", "r²SCAN+U+rVV10 can choose the wrong magnetic order, or give one to a crystal that really has none."], "caution": "Some of these results are doubtful; see the notes after them.", "values": {"curie_temperature_K": null, "mean_field_temperature_K": null, "curie_weiss_temperature_K": 1.4, "model_keeps_the_order": false, "magnon_bandwidth_meV": null, "mean_spins_with_what_they_induce_μB": {"Cr": 4.0}, "chief_couplings": [{"pair": "Cr–Cr", "distance_Å": 4.59, "neighbours": 2, "J_meV": 0.05}, {"pair": "Cr–Cr", "distance_Å": 5.53, "neighbours": 2, "J_meV": -0.12}, {"pair": "Cr–Cr", "distance_Å": 6.04, "neighbours": 2, "J_meV": 0.09}, {"pair": "Cr–Cr", "distance_Å": 6.61, "neighbours": 2, "J_meV": 0.01}, {"pair": "Cr–Cr", "distance_Å": 7.15, "neighbours": 2, "J_meV": 0.2}, {"pair": "Cr–Cr", "distance_Å": 7.22, "neighbours": 2, "J_meV": 0.01}, {"pair": "Cr–Cr", "distance_Å": 7.39, "neighbours": 2, "J_meV": -0.06}, {"pair": "Cr–Cr", "distance_Å": 7.79, "neighbours": 2, "J_meV": 0.02}, {"pair": "Cr–Cr", "distance_Å": 8.21, "neighbours": 2, "J_meV": -0.01}]}, "structure": {"cell": {"a": 4.595, "b": 5.529, "c": 6.039, "alpha": 110.47, "beta": 93.13, "gamma": 89.45}, "sites": [["In", "1a", 0, 0, 0], ["Cr", "1a", 0.572, 0.3093, 0.7004], ["Sb", "1a", 0.4927, 0.6747, 0.3376], ["F", "1a", 0.3752, 0.3063, 0.2938], ["F", "1a", 0.3557, 0.5721, 0.9405], ["F", "1a", 0.3783, 0.04, 0.7728], ["F", "1a", 0.7405, 0.5886, 0.6018], ["F", "1a", 0.795, 0.0264, 0.4836], ["F", "1a", 0.8381, 0.5346, 0.1654]], "relaxed_in": "r²SCAN+U+rVV10 (U = 1 eV on Cr)", "starting_structure": "a calculated one from the Alexandria database"}, "ground_state": {"method": "r²SCAN+U+rVV10", "program": "dft", "energy_above_hull_meV_per_atom": 259, "magnetic_order": "ferromagnetic", "kind_of_order_is_decided_in_this_method": false}, "notes_on_the_results": {"notes": ["They are fitted to E = −Σ J e·e over pairs of unit vectors, so a positive J favours parallel spins. There are 11 couplings, out to 9.2 Å, which take in those of longer bonds. Of the couplings, 2 are too small to tell from none, and taken as none. The fit misses the energies by 0.01 meV per spin, where those energies span 0.93 meV per spin. One of the orders lies 0.21 meV per spin below the calculated order.", "All of one atom's couplings add up to: Cr +0.35 meV.", "Cooled in UppASD, the model ends in another collinear order, 0.21 meV per spin below this order. That gain is 54.5% of the cooled state's energy. In that state the Cr–Cr pairs at 5.53 Å that are parallel in this order have a mean cosine of −1.00, and the Cr–Cr pairs at 7.39 Å that are parallel in this order have a mean cosine of −1.00.", "In a classical Monte Carlo (UppASD) the cooled state orders at 2.0 K, against 3.0 K in mean field. Since that state isn't the collinear order that was calculated, neither of its temperatures is given as a value.", "The remaining notes are on the crystal's structure and ground state.", "The crystal's relaxation moved far from the starting structure.", "The magnetic order is undecided, since the lowest states are too close to rank with confidence.", "The gap depends on the order: in r²SCAN+U+rVV10 and on the same k-points, another state, with opposed spins and no net moment, has a gap that is 0.28 eV wider."]}, "run_times": {"this_property": ["r²SCAN+U+rVV10 single point, 28 runs (spin-polarised): from 6 s (18 atoms, 36 k-points) to 39 s (36 atoms, 18 k-points) on 16 vCPUs (AMD EPYC), summing to 8.9 min.", "UppASD, classical Heisenberg Monte Carlo temperature scan with the model's ground state (1 spin and 9 couplings per cell, supercells of some thousands of spins): 29 s on 16 vCPUs (AMD EPYC).", "Together these used 2.5 vCPU-hours."]}}